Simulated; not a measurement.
{"formula": "CaEu2(BO3)2", "space_group": "C2/m", "property": "magnetic ground state among collinear orders", "method": {"name": "r²SCAN", "program": "dft", "known_error": "On compounds whose moments are Eu's in our tests, it told rightly whether a magnet has a net moment or is an antiferromagnet in 40 of 65, gave a net moment to 25 of the 51 antiferromagnets, and gave moments to all 6 that have no magnetic order. Its competing phases and elements may have used any of our builds. Put on one zero, their energies agreed within 0.13 meV per atom in nine of ten, but about one magnetic run in fifty ended in another state."}, "notes": ["The moments are spins alone, and a site's is that within a sphere whose radius is about 0.4 of its atom's shortest bond.", "r²SCAN can make the volume of a compound of divalent Eu 5% too small.", "r²SCAN puts europium's filled 4f states too high, so the real gap may be much wider than r²SCAN's."], "caution": "Some of these results are doubtful; see the notes after them.", "structure": {"cell": {"a": 9.27, "b": 5.271, "c": 6.434, "beta": 119.54}, "sites": [["Ca", "2a", 0, 0, 0], ["Eu", "4i", 0.2048, 0, 0.6818], ["B", "4i", 0.4524, 0, 0.2525], ["O", "4i", 0.2831, 0, 0.1489], ["O", "8j", 0.0409, 0.2747, 0.3017]], "relaxed_in": "r²SCAN", "starting_structure": "a calculated one, made by putting other elements into a structure from the Materials Project or the Crystallography Open Database and relaxing it with the learned potential PET-OMat"}, "values": {"magnetic_order": "ferromagnetic", "kind_of_order_is_decided_in_this_method": true, "net_moment_μB_per_formula_unit": 14.0, "magnetisation_T": 1.19, "site_moments_μB": {"Eu": 6.78}, "list_of_orders": [{"order": "parallel spins", "energy_meV_per_magnetic_atom": 0}, {"order": "spins opposed in none of the Eu–Eu pairs at 3.88 Å, all at 4.59 Å, all at 4.96 Å, none at 5.27 Å and none at 5.33 Å", "energy_meV_per_magnetic_atom": 1.6}, {"order": "spins opposed in half of the Eu–Eu pairs at 3.88 Å, half at 4.59 Å, all at 4.96 Å, all at 5.27 Å and half at 5.33 Å", "energy_meV_per_magnetic_atom": 3.7}, {"order": "spins opposed in half of the Eu–Eu pairs at 3.88 Å, half at 4.59 Å, none at 4.96 Å, all at 5.27 Å and half at 5.33 Å", "energy_meV_per_magnetic_atom": 3.8}, {"order": "spins opposed in all of the Eu–Eu pairs at 3.88 Å, none at 4.59 Å, all at 4.96 Å, none at 5.27 Å and all at 5.33 Å", "energy_meV_per_magnetic_atom": 5.6}]}, "ground_state": {"method": "r²SCAN", "program": "dft", "energy_above_hull_meV_per_atom": 18}, "notes_on_the_results": {"notes": ["By their coarse meshes of k-points, the list's energies can be several meV off.", "Going by its formulas, the lowest mixture of competing phases holds more trivalent Eu than the crystal does. r²SCAN binds that ion too weakly, and so puts the crystal too low against that mixture.", "The pairs that O bridges at over 140° are Eu–O–Eu at 5.33 Å (174°).", "This is the lowest state found from 13 collinear starts. The list's distances and energies, per Eu, are from rougher runs with fewer k-points, on the structure relaxed from parallel spins. With the full k-points, and relaxed only where that promised a gain, the best other state lies 1.6 meV per Eu higher. The list leaves out further states, from +6.7 up."]}}